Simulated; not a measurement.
{"formula": "YZrF7", "space_group": "P2_1", "property": "second-order optical susceptibility", "method": {"name": "r²SCAN perturbation theory to third order, for the electrons at low frequency with the ions held", "program": "The DFT code, with our own scripts for the figures over directions", "known_error": "In our tests on 17 crystals with gaps over 1.5 eV in r²SCAN, a main entry was typically 15% from the one measured with infrared light and at worst 3 times it, in NaNO₂, and small entries were far rougher."}, "notes": ["The response has local fields but no excitons, and keeps r²SCAN's own gap, which is about 6.9 eV on its k-mesh, though a mesh can miss the band edges.", "d is half of χ⁽²⁾, in Voigt's notation with x along a, y along b and z normal to both. Symmetry, and Kleinman's at low frequency, gives the entries that aren't listed, and all change sign in the inverted crystal.", "A powder's d is Kurtz and Perry's root mean square over orientations, which ignores phase matching. The largest d is a size, without its sign.", "Miller's ratio is the powder's d over the cube of the mean linear susceptibility.", "The remaining notes are on the crystal's structure and ground state.", "The gap of a halide in r²SCAN is typically 25 to 35% too narrow, by our tests."], "structure": {"cell": {"a": 6.038, "b": 5.767, "c": 8.218, "beta": 103.09}, "sites": [["Y", "2a", 0.1521, 0, 0.1869], ["Zr", "2a", 0.316, 0.9925, 0.7258], ["F", "2a", 0.0378, 0.2933, 0.0179], ["F", "2a", 0.0686, 0.2314, 0.7087], ["F", "2a", 0.1004, 0.721, 0.7095], ["F", "2a", 0.2657, -0.0017, 0.4759], ["F", "2a", 0.3626, 0.9909, 0.9755], ["F", "2a", 0.4375, 0.2535, 0.265], ["F", "2a", 0.4311, 0.7294, 0.2541]], "relaxed_in": "r²SCAN", "starting_structure": "a calculated one from the Materials Project"}, "values": {"powder_d_pm_per_V": 0.04, "largest_d_with_pump_and_harmonic_polarised_alike_pm_per_V": 0.06, "light_polarised_for_that_d": "along b", "d_pm_per_V": {"d22": -0.06, "d14": -0.03, "d16": 0.02, "d23": -0.01}, "refractive_indices_for_light_polarised": {"at θ = 77° from z and φ = 0° from x": 1.485, "along b": 1.492, "along c": 1.497}, "miller_ratio_pm_per_V": 0.02}, "ground_state": {"method": "r²SCAN", "program": "dft", "energy_above_hull_meV_per_atom": 19, "magnetic_order": "none"}, "notes_on_the_results": {"notes": ["The remaining notes are on the crystal's structure and ground state.", "Another structure of this formula, one built by analogy in space group P2_1/c, lies 5 meV per atom below the crystal."]}, "run_times": {"this_property": ["r²SCAN DFPT Raman tensors and χ⁽²⁾ with their ground state (18 atoms, 18 k-points, 48-point k-mesh for the density and further k-points of its own for the field's response): 35 s on 16 vCPUs (AMD EPYC)."]}}